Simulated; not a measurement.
{"material": "MoSTe on Mo₀.₇₅W₀.₂₅S₂", "family": "stacked monolayers of transition-metal dichalcogenides", "design": {"first": "Mo0.75W0.25S2", "second": "MoSTe"}, "what": "The band offsets of one monolayer on another. The barrier for an electron is the second sheet's conduction edge less the first's, and for a hole the first's valence edge less the second's. Where a sheet's two faces are of different elements, the one named last faces the other sheet. A polar sheet's free structure may be given either way up. No sheet's stability was tested. Structures are Cartesian, in Å.", "method": "Each free sheet is relaxed in r²SCAN+rVV10 within its structure type, after a rough relaxation in PBEsol. Its band edges against the vacuum are HSE06's, with r²SCAN's shift by spin–orbit coupling. A slightly strained common cell, relaxed in r²SCAN+rVV10, adds the dipole that joining makes. It stands for a twisted or incommensurate stack, on which the spacing and binding depend. The sheets' mixing of states and screening of each other are left out, as are excitons, and an alloy is one ordered cell. All is in VASP, without spin polarisation.", "check_against_measurements": {"summary": "Five measured barriers for electrons, all between dichalcogenides of Mo, W or Pt, were missed by 0.07 eV on average, and the difference between two that share a sheet by 0.13 eV, against 0.29 for predicting no change. Three are differences of excitons' energies that neglect their binding, so are probably too small (Baranowski 2017, Catanzaro 2023, Zhao 2024), one is converted from a valence offset (Li 2021, with Goryca 2019's gaps), and the only one from tunnelling spectra was missed by 0.26 eV (Zhang 2025). No polar sheet, no sheet of Zr, Hf or Pd, and no gap or binding energy was checked.", "properties": {"barrier for electrons": {"bar": "missed, with only five measured junctions and four independent changes, where it asks for six of each (their error in a change was 0.13 eV, against 0.29 for predicting none)", "least_change_taken_as_resolved": "0.3 eV"}}, "failed": {"barrier for holes": "an error in a change of 1.12 eV, against a bar of 0.35 and 1.07 for predicting no change, mostly through three doubtful measurements among nine"}}, "first": {"name": "Mo0.75W0.25S2", "formula": "Mo3WS8", "structure_type": "trigonal prisms, with the metals ordered in a 2×2 cell", "edges_against_the_facing_vacuum_eV": {"r2SCAN": {"valence": -6.063, "conduction": -4.268}, "HSE06": {"valence": -6.303, "conduction": -4.122}, "HSE06_with_spin_orbit_shift": {"valence": -6.196, "conduction": -4.132}}, "edges_in_this_cell's_zone": ["K", "K"], "gap_eV": 2.064, "least_direct_gap_eV": 2.064, "vacuum_rise_from_far_to_facing_side_eV": 0.0, "before_relaxing": {"symbols": ["S", "Mo", "S", "S", "Mo", "S", "S", "Mo", "S", "S", "W", "S"], "cell": [[6.3142, 0.0, 0.0], [-3.1571, 5.468258, 0.0], [0.0, 0.0, 17.153204]], "positions": [[-0.0, 1.822753, 7.0], [0.0, 0.0, 8.576602], [-0.0, 1.822753, 10.153204], [-1.57855, 4.556881, 7.0], [-1.57855, 2.734129, 8.576602], [-1.57855, 4.556881, 10.153204], [3.1571, 1.822753, 7.0], [3.1571, 0.0, 8.576602], [3.1571, 1.822753, 10.153204], [1.57855, 4.556881, 7.0], [1.57855, 2.734129, 8.576602], [1.57855, 4.556881, 10.153204]]}, "relaxed": {"symbols": ["S", "Mo", "S", "S", "Mo", "S", "S", "Mo", "S", "S", "W", "S"], "cell": [[6.349669, 0.0, 0.0], [-3.174834, 5.498974, 0.0], [0.0, 0.0, 17.115936]], "positions": [[0.002438, 1.834399, 7.001207], [-3.170105, 5.496244, 8.557968], [0.002438, 1.834399, 10.114729], [-1.587417, 4.582479, 7.0], [-1.587417, 2.754948, 8.557968], [-1.587417, 4.582479, 10.115936], [3.172396, 1.834399, 7.001207], [-0.00473, 5.496244, 8.557968], [3.172396, 1.834399, 10.114729], [1.587417, 4.579663, 7.001207], [1.587417, 2.749487, 8.557968], [1.587417, 4.579663, 10.114729]]}}, "second": {"name": "MoSTe", "formula": "MoTeS", "structure_type": "trigonal prisms, like MoS₂", "edges_against_the_facing_vacuum_eV": {"r2SCAN": {"valence": -4.525, "conduction": -3.407}, "HSE06": {"valence": -4.752, "conduction": -3.243}, "HSE06_with_spin_orbit_shift": {"valence": -4.738, "conduction": -3.248}}, "edges_in_this_cell's_zone": ["0.06 Å⁻¹ from Γ", "K"], "gap_eV": 1.49, "least_direct_gap_eV": 1.747, "vacuum_rise_from_far_to_facing_side_eV": -1.564, "before_relaxing": {"symbols": ["S", "Mo", "Te"], "cell": [[3.1571, 0.0, 0.0], [-1.57855, 2.734129, 0.0], [0.0, 0.0, 17.622371]], "positions": [[-0.0, 1.822753, 7.0], [0.0, 0.0, 8.576602], [-0.0, 1.822753, 10.622371]]}, "relaxed": {"symbols": ["S", "Mo", "Te"], "cell": [[3.353592, 0.0, 0.0], [-1.676796, 2.904296, 0.0], [0.0, 0.0, 17.358721]], "positions": [[-0.0, 1.936197, 7.0], [-0.0, 0.0, 8.468787], [-0.0, 1.936197, 10.358721]]}}, "alignment": "type II, with electrons in Mo₀.₇₅W₀.₂₅S₂ and holes in MoSTe, 0.72 eV apart", "barriers_from_first_into_second_eV": {"electron": 0.771, "hole": -1.346}, "stack": {"principal_strains": [[-0.0236, -0.0236], [0.0254, 0.0254]], "spacing_A": 3.726, "rigid_binding_meV_per_A2": 17.93, "rise_of_second_sheet_by_the_dipole_eV": -0.113, "before_relaxing": {"symbols": ["S", "Mo", "S", "S", "Mo", "S", "S", "Mo", "S", "S", "W", "S", "S", "Mo", "S", "S", "Mo", "S", "S", "Mo", "S", "S", "W", "S", "S", "Mo", "S", "S", "Mo", "S", "S", "Mo", "S", "S", "W", "S", "S", "Mo", "S", "S", "Mo", "S", "S", "Mo", "S", "S", "W", "S", "S", "Mo", "Te", "S", "Mo", "Te", "S", "Mo", "Te", "S", "Mo", "Te", "S", "Mo", "Te", "S", "Mo", "Te", "S", "Mo", "Te", "S", "Mo", "Te", "S", "Mo", "Te", "S", "Mo", "Te", "S", "Mo", "Te", "S", "Mo", "Te", "S", "Mo", "Te"], "cell": [[12.399168, 0.0, 0.0], [-6.199583, 10.737994, 0.0], [0.0, 0.0, 23.966657]], "positions": [[0.00238, 1.79104, 7.001207], [-3.095174, 5.366331, 8.557968], [0.00238, 1.79104, 10.114729], [-1.549896, 4.474165, 7.0], [-1.549896, 2.68983, 8.557968], [-1.549896, 4.474165, 10.115936], [3.097411, 1.79104, 7.001207], [-0.004618, 5.366331, 8.557968], [3.097411, 1.79104, 10.114729], [1.549896, 4.471415, 7.001207], [1.549896, 2.684498, 8.557968], [1.549896, 4.471415, 10.114729], [-3.097411, 7.160037, 7.001207], [-6.194966, 10.735328, 8.557968], [-3.097411, 7.160037, 10.114729], [-4.649687, 9.843161, 7.0], [-4.649687, 8.058827, 8.557968], [-4.649687, 9.843161, 10.115936], [-0.002381, 7.160037, 7.001207], [-3.10441, 10.735328, 8.557968], [-0.002381, 7.160037, 10.114729], [-1.549896, 9.840412, 7.001207], [-1.549896, 8.053495, 8.557968], [-1.549896, 9.840412, 10.114729], [6.201964, 1.79104, 7.001207], [3.10441, 5.366331, 8.557968], [6.201964, 1.79104, 10.114729], [4.649688, 4.474165, 7.0], [4.649688, 2.68983, 8.557968], [4.649688, 4.474165, 10.115936], [9.296995, 1.79104, 7.001207], [6.194966, 5.366331, 8.557968], [9.296995, 1.79104, 10.114729], [7.74948, 4.471415, 7.001207], [7.74948, 2.684498, 8.557968], [7.74948, 4.471415, 10.114729], [3.102173, 7.160037, 7.001207], [0.004618, 10.735328, 8.557968], [3.102173, 7.160037, 10.114729], [1.549896, 9.843161, 7.0], [1.549897, 8.058827, 8.557968], [1.549896, 9.843161, 10.115936], [6.197203, 7.160037, 7.001207], [3.095174, 10.735328, 8.557968], [6.197203, 7.160037, 10.114729], [4.649688, 9.840412, 7.001207], [4.649688, 8.053495, 8.557968], [4.649688, 9.840412, 10.114729], [8.89404, 1.271333, 16.966657], [10.324713, 2.647999, 15.49787], [8.89404, 1.271333, 13.607936], [6.509584, 3.749331, 16.966657], [7.940257, 5.125997, 15.49787], [6.509584, 3.749331, 13.607936], [5.555802, 0.445333, 16.966657], [6.986475, 1.821999, 15.49787], [5.555802, 0.445333, 13.607936], [4.125129, 6.22733, 16.966657], [5.555802, 7.603996, 15.49787], [4.125129, 6.22733, 13.607936], [3.171347, 2.923332, 16.966657], [4.60202, 4.299998, 15.49787], [3.171347, 2.923332, 13.607936], [-3.982019, 10.357328, 16.966657], [3.648238, 0.996, 15.49787], [-3.982019, 10.357328, 13.607936], [1.740674, 8.705328, 16.966657], [3.171347, 10.081994, 15.49787], [1.740674, 8.705328, 13.607936], [0.786892, 5.40133, 16.966657], [2.217565, 6.777996, 15.49787], [0.786892, 5.40133, 13.607936], [-0.166891, 2.097332, 16.966657], [1.263782, 3.473998, 15.49787], [-0.166891, 2.097332, 13.607936], [5.078912, 9.531328, 16.966657], [0.31, 0.17, 15.49787], [5.078912, 9.531328, 13.607936], [-1.597563, 7.879329, 16.966657], [-0.16689, 9.255995, 15.49787], [-1.597563, 7.879329, 13.607936], [9.847822, 4.575331, 16.966657], [-1.120673, 5.951997, 15.49787], [9.847822, 4.575331, 13.607936], [7.463367, 7.053329, 16.966657], [-3.505128, 8.429995, 15.49787], [7.463367, 7.053329, 13.607936]]}, "relaxed": {"symbols": ["S", "Mo", "S", "S", "Mo", "S", "S", "Mo", "S", "S", "W", "S", "S", "Mo", "S", "S", "Mo", "S", "S", "Mo", "S", "S", "W", "S", "S", "Mo", "S", "S", "Mo", "S", "S", "Mo", "S", "S", "W", "S", "S", "Mo", "S", "S", "Mo", "S", "S", "Mo", "S", "S", "W", "S", "S", "Mo", "Te", "S", "Mo", "Te", "S", "Mo", "Te", "S", "Mo", "Te", "S", "Mo", "Te", "S", "Mo", "Te", "S", "Mo", "Te", "S", "Mo", "Te", "S", "Mo", "Te", "S", "Mo", "Te", "S", "Mo", "Te", "S", "Mo", "Te", "S", "Mo", "Te"], "cell": [[12.399168, 0.0, 0.0], [-6.199583, 10.737994, 0.0], [0.0, 0.0, 24.199696]], "positions": [[0.001157, 1.789995, 7.0], [-3.094859, 5.367057, 8.587572], [0.001454, 1.787395, 10.162169], [-1.549315, 4.475209, 7.001516], [-1.548485, 2.689622, 8.582989], [-1.545004, 4.473681, 10.170425], [3.100391, 1.789319, 7.003103], [-0.001958, 5.367059, 8.586894], [3.098779, 1.785361, 10.170691], [1.550734, 4.474067, 7.003208], [1.551107, 2.68344, 8.583782], [1.55201, 4.470513, 10.171216], [-3.099259, 7.15865, 7.003872], [-6.196484, 10.734782, 8.582258], [-3.099327, 7.158281, 10.1737], [-4.649352, 9.841931, 7.000923], [-4.650593, 8.056373, 8.58673], [-4.653457, 9.840193, 10.168588], [-0.000265, 7.15915, 7.003972], [-3.104058, 10.734021, 8.586431], [0.00024, 7.159312, 10.174182], [-1.549835, 9.842357, 7.00387], [-1.549908, 8.05309, 8.587415], [-1.551252, 9.841168, 10.173778], [6.199627, 1.790214, 7.003922], [3.103858, 5.366813, 8.588516], [6.201677, 1.791339, 10.173392], [4.649824, 4.474062, 7.00413], [4.649859, 2.688413, 8.588711], [4.649457, 4.473451, 10.176174], [9.298499, 1.790875, 7.000914], [6.19562, 5.366836, 8.589063], [9.301863, 1.793364, 10.165303], [7.749377, 4.474477, 7.003946], [7.749756, 2.685851, 8.586086], [7.752112, 4.475185, 10.17334], [3.099436, 7.158584, 7.00367], [0.002906, 10.736631, 8.587692], [3.097813, 7.161027, 10.17279], [1.548748, 9.843417, 7.002112], [1.549206, 8.058953, 8.587637], [1.548913, 9.847376, 10.171807], [6.198795, 7.158126, 7.003544], [3.0949, 10.737462, 8.583674], [6.195626, 7.159948, 10.172244], [4.648798, 9.842236, 7.000495], [4.648101, 8.053611, 8.585174], [4.646286, 9.845246, 10.163816], [8.892507, 1.2713, 17.199696], [10.32287, 2.648231, 15.757069], [8.891208, 1.26771, 13.900439], [6.511348, 3.74927, 17.198375], [7.93933, 5.125972, 15.755525], [6.507345, 3.748619, 13.894658], [5.555506, 0.444792, 17.198616], [6.985171, 1.821701, 15.755918], [5.556168, 0.445289, 13.895482], [4.125887, 6.227263, 17.198499], [5.557216, 7.602622, 15.75664], [4.12716, 6.225591, 13.89556], [3.1698, 2.923307, 17.199009], [4.60251, 4.300296, 15.756467], [3.172238, 2.92765, 13.896552], [-3.982664, 10.358287, 17.198095], [3.648994, 0.997354, 15.755753], [-3.978065, 10.360608, 13.898184], [1.740626, 8.703778, 17.198563], [3.171153, 10.080125, 15.756846], [1.741484, 8.701186, 13.896386], [0.78582, 5.401626, 17.198579], [2.21784, 6.776968, 15.75548], [0.784836, 5.403165, 13.896386], [-0.16606, 2.096952, 17.199615], [1.263834, 3.475689, 15.756311], [-0.168591, 2.100467, 13.902349], [5.08052, 9.532005, 17.199469], [0.311334, 0.170483, 15.756603], [5.082249, 9.528546, 13.901352], [-1.597266, 7.879487, 17.198366], [-0.166854, 9.2554, 15.754586], [-1.597546, 7.880035, 13.89431], [-2.551887, 4.575288, 17.198671], [-1.121833, 5.952556, 15.754956], [-2.555976, 4.575673, 13.897213], [7.464964, 7.05315, 17.198947], [-3.504189, 8.430431, 15.755208], [7.465042, 7.05332, 13.89615]]}}, "run_times": ["r²SCAN+rVV10 relaxation of a free sheet in VASP, on 5×5 k-points (12 atoms): 1,232 s on 16 vCPUs (AMD EPYC).", "r²SCAN and HSE06 bands of a free sheet in VASP, on 6×6 k-points (12 atoms): 206 s on 60 vCPUs (Intel Xeon).", "r²SCAN bands of a free sheet with spin–orbit coupling in VASP, on 6×6 k-points (12 atoms): 203 s on 60 vCPUs (Intel Xeon).", "r²SCAN+rVV10 relaxation of a free sheet in VASP, on 10×10 k-points (3 atoms): 472 s on 16 vCPUs (Intel Xeon).", "r²SCAN and HSE06 bands of a free sheet in VASP, on 18×18 k-points (3 atoms): 262 s on 16 vCPUs (Intel Xeon).", "r²SCAN bands of a free sheet with spin–orbit coupling in VASP, on 36×36 k-points (3 atoms): 470 s on 16 vCPUs (Intel Xeon).", "r²SCAN+rVV10 search for the stack's spacing in VASP, on 2×2 k-points (87 atoms): 2,549 s on 60 vCPUs (AMD EPYC).", "r²SCAN+rVV10 relaxation of the stack in VASP, on 2×2 k-points (87 atoms): 3,989 s on 60 vCPUs (AMD EPYC).", "r²SCAN+rVV10 energy and dipole of the stack in VASP, on 2×2 k-points (87 atoms): 1,342 s on 60 vCPUs (AMD EPYC).", "r²SCAN+rVV10 energy and dipole of the stack's lower sheet in VASP, on 2×2 k-points (48 atoms): 932 s on 60 vCPUs (AMD EPYC).", "r²SCAN+rVV10 energy and dipole of the stack's upper sheet in VASP, on 2×2 k-points (39 atoms): 949 s on 60 vCPUs (AMD EPYC)."]}